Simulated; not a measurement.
{"formula": "Pb2(BO3)Br", "space_group": "P321", "property": "band gap under pressure", "method": {"name": "r²SCAN, from cells of slightly less and more volume with the shape and atoms relaxed, at 0 K", "program": "dft", "known_error": "In our tests of r²SCAN on nine mostly stiff crystals without moments, the gap's dE/d ln V was on average 1.0 eV from the measured one and its dE/dP 7 meV per GPa, though a soft crystal's error per GPa can be many times that."}, "notes": ["The slopes leave out spin–orbit coupling, which can change them.", "The remaining notes are on the crystal's structure and ground state.", "The gap in r²SCAN is typically 20 to 30% too narrow, by our tests.", "With spin–orbit coupling a gap in r²SCAN is usually too narrow, so it needn't be nearer the real one than the gap without."], "caution": "Some of these results are doubtful; see the notes after them.", "values": {"gap_slope_with_pressure_meV_per_GPa": -4.7, "gap_slope_with_log_volume_eV": 0.14, "least_direct_gap_slope_with_log_volume_eV": 0.22, "hydrostatic_bulk_modulus_GPa": 29.6}, "structure": {"cell": {"a": 4.99, "c": 6.79}, "sites": [["Pb", "2d", "1/3", "2/3", 0.21], ["B", "1a", 0, 0, 0], ["O", "3e", 0.7238, 0, 0], ["Br", "1b", 0, 0, 0.5]], "relaxed_in": "r²SCAN", "starting_structure": "a calculated one from the Open Quantum Materials Database"}, "ground_state": {"method": "r²SCAN", "program": "dft", "energy_above_hull_meV_per_atom": 0, "band_gap_eV": 3.7, "band_gap_with_spin_orbit_eV": 3.33, "magnetic_order": "none"}, "notes_on_the_results": {"notes": ["With 2% less and more volume (steps of 0.02 in ln V), and the shape and atoms relaxed, the pressure changes by +0.62 and −0.57 GPa, which is a bulk modulus of 29.6 GPa. Each 1% of volume changes a by 0.17% and c by 0.66%.", "The r²SCAN gap changes by −5 meV when squeezed and by +1 meV when stretched, so dE/d ln V is 0.14 eV and dE/dP is −4.7 meV per GPa. The two sides differ, so that slope is rough.", "The least direct gap changes by −7 meV when squeezed and by +2 meV when stretched, so its dE/d ln V is 0.22 eV and its dE/dP is −7.4 meV per GPa. The two sides differ, so that slope is rough.", "A slope of under 1 eV in the volume is within the method's error, so even its sign is unsure."]}, "run_times": {"this_property": ["r²SCAN relaxation in a fixed cell, 5 runs (7 atoms, 288 k-points): from 14 s (1 step) to 28 s (4 steps) on 4 vCPUs (AMD EPYC), summing to 1.7 min.", "r²SCAN single point with band energies, 3 runs (7 atoms, bands at 26 k-points): from 10 s (72 k-points) to 14 s (100 k-points) on 4 vCPUs (AMD EPYC), summing to 38 s.", "Together these used 9.3 vCPU-minutes."]}}